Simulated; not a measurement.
{"formula": "C10H2N4O8Pb3", "space_group": "C2/c", "property": "spin–orbit splittings at the band edges", "method": {"name": "r²SCAN with spin–orbit coupling", "program": "dft", "known_error": "In our tests on 11 semiconductors with no atom heavier than tellurium, r²SCAN's split-off energies were typically 5% under the measured ones (in Carrier and Wei, arXiv:cond-mat/0403409), while its gaps are usually too narrow, and its spin splittings have had only one test against measurement (Sakano et al., arXiv:1205.3005)."}, "notes": ["The bands, and so the gap, were made self-consistent with spin–orbit coupling, with no atom moved.", "The crystal has an inversion, which with time reversal keeps every level twofold, so no band's spins are split.", "Coordinates of k are in the reciprocal axes of the conventional cell.", "The remaining notes are on the crystal's structure and ground state.", "The gap in r²SCAN+rVV10 is typically 20 to 30% too narrow, by our tests."], "values": {"r²SCAN_gap_without_the_coupling_eV": 3.4, "r²SCAN_gap_with_the_coupling_eV": 3.32, "valence_top_at": "near k = (0.98, 0.4, 0)", "conduction_bottom_at": "zone-boundary point k = (1, 0, 0)", "valence_spin_splitting_meV": 0, "valence_spin_splitting_coefficient_α_eV_Å": 0, "conduction_spin_splitting_meV": 0, "conduction_spin_splitting_coefficient_α_eV_Å": 0}, "structure": {"cell": {"a": 22.564, "b": 4.704, "c": 14.423, "beta": 114.59}, "sites": [["Pb", "4e", 0, 0.0485, 0.25], ["Pb", "8f", 0.1975, 0.1206, 0.5986], ["C", "8f", 0.0805, 0.4923, 0.1512], ["C", "8f", 0.1094, 0.4582, 0.8138], ["C", "8f", 0.1114, 0.4522, 0.4135], ["C", "8f", 0.1455, 0.2713, 0.7823], ["C", "8f", 0.1953, 0.0523, 0.8346], ["O", "8f", 0.071, 0.2605, 0.4118], ["O", "8f", 0.1537, 0.448, 0.9952], ["O", "8f", 0.203, 0.0517, 0.4179], ["O", "8f", 0.2293, 0.0282, 0.2867], ["N", "8f", 0.0687, 0.3958, 0.2291], ["N", "8f", 0.1266, 0.3083, 0.6796], ["H", "8f", 0.0558, 0.4158, 0.0738]], "relaxed_in": "r²SCAN+rVV10", "starting_structure": "a measured one from the Crystallography Open Database"}, "ground_state": {"method": "r²SCAN+rVV10", "program": "dft", "energy_above_hull_meV_per_atom": 138, "magnetic_order": "none"}, "notes_on_the_results": {"notes": ["Without the coupling, neither edge is a threefold level that lies clear of the other bands, so no split-off energy is given."]}, "run_times": {"this_property": ["r²SCAN single point, 2 runs (54 atoms): 10 s (24 k-points) and 17 s (60 k-points) on 16 vCPUs (AMD EPYC).", "r²SCAN single point with band energies, 3 runs (54 atoms, 24 k-points): from 13 s (bands at 10 k-points) to 27 s (bands at 50 k-points) on 16 vCPUs (AMD EPYC), summing to 58 s.", "r²SCAN+SOC single point with band energies (54 atoms, 24 k-points, with a search for the band edges over many further k-points): 42 s on 16 vCPUs (AMD EPYC).", "Together these used 34 vCPU-minutes."]}}